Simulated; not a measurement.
{"formula": "GdMoB4", "space_group": "Pbam", "property": "electric field gradients and quadrupole couplings", "method": {"name": "r²SCAN", "program": "dft", "known_error": "In our tests on 74 crystals, none a known magnet or with a U, 83 quadrupole couplings lay typically 10% from the measured ones, but small ones can be far off, and in four salts with nearly degenerate d orbitals Fe's Mössbauer splittings were mostly 1.6 to 3 times too large."}, "notes": ["The gradients are for atoms at rest. Vzz is the tensor's principal value of largest size. A coupling is the size of eQVzz/h, for the isotope's tabulated quadrupole moment Q (Stone, IAEA, INDC(NDS)-0833, 2021). A site's number counts its element's sites in the structure's order.", "Spin–orbit coupling is left out, which can move the gradients at and beside Gd. In our tests it moved some heavy elements' by next to nothing, and Bi's in Bi₂Se₃ by over half.", "The gradient at Gd is less sure than the known error says: in our tests on three metals, Gd's was 0.4 to 1.6 times the measured one.", "The gradients are those of the magnetic state, whose order, uneven filling of the orbitals or slight distortion can give a site a gradient or an asymmetry that the structure's symmetry forbids. Where it makes a site's atoms differ, the largest is given. An NQR line leaves out the hyperfine field of that order, which would split it.", "The remaining notes are on the crystal's structure and ground state.", "In an intermetallic compound, boride, carbide or silicide of a transition metal, the gap in r²SCAN can be too wide as well as too narrow.", "r²SCAN can choose the wrong magnetic order, or give one to a crystal that really has none."], "caution": "Some of these results are doubtful; see the notes after them.", "structure": {"cell": {"a": 6.044, "b": 11.686, "c": 3.645}, "sites": [["Gd", "4g", 0.1265, 0.1498, 0], ["Mo", "4g", 0.1278, 0.4172, 0], ["B", "4h", 0.0245, 0.6926, 0.5], ["B", "4h", 0.1135, 0.547, 0.5], ["B", "4h", 0.1348, 0.968, 0.5], ["B", "4h", 0.2155, 0.8145, 0.5]], "relaxed_in": "r²SCAN", "starting_structure": "a calculated one from the Materials Project"}, "values": {"sites": {"Gd": {"Vzz_1e21_V_per_m2": -7.7, "asymmetry": 0.53, "isotope": "155Gd", "quadrupole_coupling_size_MHz": 237, "highest_NQR_line_MHz": 124}, "Mo": {"Vzz_1e21_V_per_m2": -2.62, "asymmetry": 0.39, "isotope": "95Mo", "quadrupole_coupling_size_MHz": 1.4, "highest_NQR_line_MHz": 0.407}, "B1": {"Vzz_1e21_V_per_m2": -0.62, "asymmetry": 0.62, "Vzz_axis": "at 40° to its shortest bond (to B)", "isotope": "11B", "quadrupole_coupling_size_MHz": 0.606, "highest_NQR_line_MHz": 0.322}, "B2": {"Vzz_1e21_V_per_m2": -0.24, "asymmetry": 0.88, "Vzz_axis": "towards a neighbouring B", "isotope": "11B", "quadrupole_coupling_size_MHz": 0.237, "highest_NQR_line_MHz": 0.133}, "B3": {"Vzz_1e21_V_per_m2": -0.66, "asymmetry": 0.43, "Vzz_axis": "towards a neighbouring B", "isotope": "11B", "quadrupole_coupling_size_MHz": 0.649, "highest_NQR_line_MHz": 0.334}, "B4": {"Vzz_1e21_V_per_m2": 0.6, "asymmetry": 0.61, "Vzz_axis": "at 89° to its shortest bond (to B)", "isotope": "11B", "quadrupole_coupling_size_MHz": 0.589, "highest_NQR_line_MHz": 0.312}}}, "ground_state": {"method": "r²SCAN", "program": "dft", "energy_above_hull_meV_per_atom": 0, "magnetic_order": "ferromagnetic", "kind_of_order_is_decided_in_this_method": false}, "notes_on_the_results": {"notes": ["By Löwdin's projections, B1's p orbital along the axis of Vzz holds 0.87 electrons, and the two across it 0.83 each on average; B3's p orbital along the axis of Vzz holds 0.88 electrons, and the two across it 0.83 each on average; B4's p orbital along the axis of Vzz holds 0.78 electrons, and the two across it 0.89 each on average. These counts move charge from anions to cations, so they compare only between sites with like neighbours, and to about 0.03 electron. In our tests an imbalance of under 0.2 electron followed the gradient poorly.", "Where the asymmetry is near 1, Vzz's sign and axis say little.", "The remaining notes are on the crystal's structure and ground state.", "The magnetic order is undecided, since the lowest states are too close to rank with confidence.", "The gap depends on the order: in r²SCAN and on the same k-points, another state, with opposed spins and no net moment, has a gap that is 0.17 eV wider."]}, "run_times": {"this_property": ["r²SCAN single point with electric field gradients (24 atoms, 162 k-points, spin-polarised): 33 s on 16 vCPUs (AMD EPYC).", "r²SCAN single point (24 atoms, 162 k-points, spin-polarised): 30 s on 16 vCPUs (AMD EPYC).", "Together these used 17 vCPU-minutes."]}}